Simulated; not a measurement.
{"formula": "ScRh4B4", "space_group": "P4_2/nmc", "property": "optical response and colour of a metal", "method": {"name": "r²SCAN", "program": "dft", "known_error": "In our tests on 21 metals, its reflectance near 633 nm missed the measured one by 4 percentage points in the median, but by 19 to 28 in copper, TiN and AuAl₂, and in an earlier test by 38 in VN."}, "notes": ["The spectrum is that of independent particles, without local fields or spin–orbit coupling. The free electrons' damping isn't calculated, but taken as 0.1 eV. The transitions between bands are smeared by 0.1 eV, and their lifetimes, which would smooth peaks and dips, are left out.", "A reflectance is a flat surface's at normal incidence, and the colour is that of its mirror reflection in daylight. They and ε are means over polarisations. The film is free-standing and has that mean ε, and the sunlight is AM1.5G. The sphere is far smaller than the wavelength, and a value for a range is a mean over photon energy.", "The lowest plasmon is taken as the first energy at which ε₁ rises through zero with an ε₂ under 2, or under 5 if that zero is sharp. The strongest peak of energy loss can lie far higher. Over 8 eV ε₁ often grazes zero, so the plasmon can be many eV wide, and another zero could have counted. Its energy hasn't been tested against measurement."], "structure": {"origin_choice": 2, "cell": {"a": 5.268, "c": 7.286}, "sites": [["Sc", "2a", 0.75, 0.25, 0.75], ["Rh", "8g", 0.25, 0.5016, 0.6009], ["B", "8g", 0.25, 0.0793, 0.8962]], "relaxed_in": "r²SCAN", "starting_structure": "a calculated one from the Alexandria database"}, "values": {"unscreened_plasma_energy_of_free_electrons_eV": 3.6, "least_unscreened_plasma_energy_over_polarisations_eV": 3.17, "polarisation_of_plasmon_and_onset": "across c", "lowest_plasmon_eV": 22.4, "interband_onset_eV": null, "reflectance_percent": {"450 nm": 54, "550 nm": 52, "633 nm": 51, "650 nm": 51}, "permittivity_at_633_nm": {"ε1": 4.1, "ε2": 21}, "interband_ε2": {"0.5 eV": 46, "0.75 eV": 40, "1 eV": 25, "1.25 eV": 29, "1.5 eV": 26, "2 eV": 20, "3 eV": 15, "5 eV": 9.6}, "colour_CIELAB": {"L*": 77, "a*": 0, "b*": -2, "C*": 2}, "sunlight_absorbed_by_an_opaque_piece_percent": 44, "daylight_through_a_10_nm_film_percent": 21, "width_of_hyperbolic_range_eV": 0.0, "absorption_of_a_small_sphere_in_water_um2_per_um3": {"400 to 700 nm": 13, "700 to 1350 nm": 5.2}, "mean_interband_ε2_from_800_to_2500_nm": 32}, "ground_state": {"method": "r²SCAN", "program": "dft", "energy_above_hull_meV_per_atom": 40, "magnetic_order": "none"}, "notes_on_the_results": {"notes": ["The free electrons' plasma energy is 3.60 eV (3.8 across c and 3.2 along c). The plasmon is given for light polarised across c, where the crystal conducts best. That polarisation's ε₁ first rises through zero at 1.07 eV, but with an ε₂ of 27 that is too damped to count as a plasmon. The lowest zero that is sharp, or has little loss, is the plasmon at 22.40 eV.", "For light polarised across c, the ε₂ of the transitions between bands is already over 1 at 0.3 eV, the lowest energy that is looked at, so no onset is given. A clear window, in which it stays under 1 just above the plasmon, is looked for only where the plasmon lies under 5 eV.", "At 633 nm, depending on the polarisation, it reflects 49% across c and 56% along c, a contrast of 7 points.", "The absorption of a small sphere of it in water has no strong, clear peak between 0.5 and 5 eV, but rises to 48 μm² per μm³ by 5 eV. The sphere's plasmon needs ε₁ near −3.5 and a small ε₂.", "From 4.90 eV to 5.83 eV, ε₁ is negative for one polarisation and positive for another, and that is the widest of several such stretches. But to count as hyperbolic it has to be larger in size than ε₂ in both, and no such range is 0.05 eV wide. Within that stretch it comes nearest at 5.63 eV, where ε is 0.89 + 8.3i across c and −0.97 + 9.0i along c."]}, "run_times": {"this_property": ["r²SCAN single point with independent-particle optics (18 atoms, 294 k-points, 147-point k-mesh for the optics, 210 bands, k·p interpolation between the k-points): 79 s on 4 vCPUs (AMD EPYC)."]}}